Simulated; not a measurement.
{"formula": "Cs2In2(Te4O10)(TeO3)2", "space_group": "P-1", "property": "relaxed structure and ground state", "method": {"name": "SCAN", "program": "VASP 6.6.1", "in_general": "The crystal is relaxed with density functional theory in VASP, a plane-wave PAW code, using SCAN, a meta-GGA functional, with spin. DFT starts from a learned potential's guess (PET-MAD or PET-OMat) where that lies near the starting structure, and from the starting structure too where the guess goes far. A few collinear magnetic orders are tried wherever a moment survives, and the relaxation keeps the starting symmetry unless such an order lowers it. All this is at 0 K, for perfectly ordered crystals, without zero-point energy, spin–orbit coupling, a Hubbard U or long-range dispersion forces. VASP gives the energies, forces and stresses, and our own optimiser moves the atoms and the cell, with the stress corrected for the finite cutoff."}, "notes": ["Its formula, as written here, counts as 2 formula units."], "values": {"volume_Å3_per_atom": 18.19, "density_g_per_cm3": 5.33, "formation_energy_eV_per_atom": -1.415, "band_gap_eV": 3.45, "least_direct_gap_eV": 3.49, "magnetic_order": "none"}, "structure": {"cell": {"a": 5.821, "b": 7.793, "c": 11.332, "alpha": 79.29, "beta": 89.42, "gamma": 69.72}, "sites": [["Cs", "2i", 0.1757, 0.612, 0.3386], ["In", "1a", 0, 0, 0], ["In", "1f", 0.5, 0, 0.5], ["Te", "2i", 0.0732, 0.8278, 0.6525], ["Te", "2i", 0.2214, 0.5099, 0.9207], ["Te", "2i", 0.487, 0.0242, 0.1651], ["O", "2i", 0.1122, 0.4673, 0.1018], ["O", "2i", 0.1656, 0.2233, 0.4286], ["O", "2i", 0.1787, 0.7591, 0.92], ["O", "2i", 0.2304, 0.5752, 0.734], ["O", "2i", 0.2376, 0.1301, 0.9015], ["O", "2i", 0.2773, 0.8934, 0.1476], ["O", "2i", 0.2907, 0.8148, 0.5295], ["O", "2i", 0.4053, 0.0776, 0.6733]], "relaxed_in": "SCAN", "starting_structure": "a measured one from the Crystallography Open Database", "before_relaxation": {"space_group": "P-1", "cell": {"a": 5.808, "b": 7.746, "c": 11.288, "alpha": 79.55, "beta": 89.42, "gamma": 69.38}, "sites": [["Cs", "2i", 0.1813, 0.61, 0.3391], ["In", "1a", 0, 0, 0], ["In", "1f", 0.5, 0, 0.5], ["Te", "2i", 0.0766, 0.8259, 0.6523], ["Te", "2i", 0.2215, 0.5085, 0.9205], ["Te", "2i", 0.4861, 0.0241, 0.1659], ["O", "2i", 0.1107, 0.465, 0.1026], ["O", "2i", 0.1648, 0.2218, 0.4293], ["O", "2i", 0.184, 0.7561, 0.9228], ["O", "2i", 0.2338, 0.5731, 0.7342], ["O", "2i", 0.2395, 0.1287, 0.9023], ["O", "2i", 0.2743, 0.8955, 0.1481], ["O", "2i", 0.2936, 0.8137, 0.5306], ["O", "2i", 0.4068, 0.0767, 0.6727]]}}, "measured": ["Measured at 298 K: a = 5.808 Å, b = 7.746 Å, c = 11.288 Å, α = 79.55°, β = 89.42° and γ = 69.38° (Bae et al., Inorganic Chemistry, 2014; COD 4341257). The relaxed volume is 1.4% larger. In the measured cell, the relaxed fractional coordinates put every atom within 0.05 Å of its measured place."], "notes_on_the_results": {"notes": ["Relaxed Cs₂In₂(Te₄O₁₀)(TeO₃)₂ (its formula unit is taken as CsInTe₃O₈): space group P-1, 26 atoms in the primitive cell, 18.19 Å³ per atom, 5.33 g/cm³", "Neighbours: Cs has 10 O at 2.99 to 3.75 Å [1 more O at 3.97 Å]. In1 and In2 have 6 O at 2.15 to 2.17 Å [InO₆ octahedron, angles 86 to 94°]. Te1 and Te3 have 3 O at 1.87 to 1.91 Å [TeO₃ trigonal pyramid]. Te2 has 4 O at 1.87 to 2.14 Å. O1 has 2 Te at 1.90 and 2.14 Å (102° apart) and 1 Cs at 3.17 Å. O2 and O7 have 1 Te at 1.87 Å, 1 In at 2.15 to 2.17 Å (Te–O–In 120 to 121°) and 2 Cs (1 at 3.03 to 3.11 and 1 at 3.46 to 3.75 Å). O3 has 1 Te at 1.87 Å and 1 In at 2.16 Å (Te–O–In 146°). O4 has 2 Te at 1.91 and 2.09 Å (119° apart) and 2 Cs at 3.36 and 3.41 Å. O5 and O8 have 1 Te at 1.87 to 1.89 Å, 1 In at 2.17 Å (Te–O–In 118 to 137°) and 1 Cs at 3.39 to 3.46 Å. O6 has 1 Te at 1.87 Å, 1 In at 2.17 Å (Te–O–In 119°) and 1 Cs at 2.99 Å. The shortest Cs–Te distance is 4.12 Å.", "Formation energy: −1.415 eV per atom, from bcc Cs (space group Im-3m), tetragonal In (space group I4/mmm), trigonal Te (space group P3_121) and O₂ molecules.", "Magnetism: no moments survive from a start with parallel spins.", "Band gap (SCAN): 3.45 eV, indirect, from a point near k = (0.27, 0.55, 0.46) to a point near k = (0.5, 0.38, 0.38). At their nearest, the two edges' k-points lie 0.26 Å⁻¹ apart. The least direct gap is 3.49 eV, at a point near k = (0.44, 0.61, 0.55). Here k is in the reciprocal axes of the conventional cell."]}, "run_times": {"this_calculation": ["The learned potential PET-MAD, first guess at the structure, which DFT may not use (26 atoms): 19 s on 4 vCPUs (Intel Xeon).", "VASP, SCAN single point, 2 runs (26 atoms): 4.5 min (12 k-points, spin-polarised, light settings) and 11 min (48 k-points) on 16 vCPUs.", "The learned potential PET-OMat, finite-difference Hessian to precondition DFT's relaxation (26 atoms): 15 s on 4 vCPUs (Intel Xeon).", "VASP, SCAN relaxation (26 atoms, 12 k-points, 15 steps): 27 min on 16 vCPUs (Intel Xeon).", "VASP, SCAN single point with band energies (26 atoms, 24 k-points, bands at 173 k-points): 35 min on 16 vCPUs (AMD EPYC).", "Together these used 21 vCPU-hours."]}}